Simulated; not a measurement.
{"formula": "FeCo2B", "space_group": "Pnma", "property": "vacancy", "of": {"defect": "Fe vacancy", "charge": 0}, "method": {"name": "r²SCAN supercell, relaxed in a fixed cell", "program": "dft", "known_error": "In 25 pure metals the vacancy's energy was 0.3 eV from the measured one on average and up to 1.1 eV off; no alloy or metallic compound was checked, and of magnetic compounds only two oxides, whose O vacancies were 0.3 and 0.9 eV too high."}, "notes": ["It is in a ferromagnetic supercell of 96 atoms that repeats every 9.5 Å.", "In the compound the chemical potential of Fe is at most its element's, and wherever it is lower, the vacancy costs less by as much.", "The remaining notes are on the crystal's structure and ground state.", "r²SCAN puts the magnetic metals Cr, Fe and Co too low in energy beside many of their compounds, so one that has been made can seem unstable, most of all where that element is among its competing phases.", "r²SCAN can give a metal moments that are too large, or that the real one lacks, and can choose the wrong order."], "values": {"formation_energy_with_its_atom_put_in_its_element_eV": 1.76, "the_same_with_no_atom_moved_eV": 1.94, "element_as": "ferromagnetic bcc Fe (space group Im-3m)", "change_of_net_moment_muB": -2.8}, "structure": {"cell": {"a": 5.256, "b": 6.523, "c": 4.44}, "sites": [["Fe", "4c", 0.0196, 0.25, 0.1226], ["Co", "8d", 0.1785, 0.0523, 0.656], ["B", "4c", 0.3886, 0.25, 0.9203]], "relaxed_in": "r²SCAN", "starting_structure": "a calculated one from the Materials Project"}, "ground_state": {"method": "r²SCAN", "program": "dft", "energy_above_hull_meV_per_atom": 74, "magnetic_order": "ferromagnetic"}, "notes_on_the_results": {"notes": ["Relaxing moves the nearest atoms: 3 B by between 0.19 Å inwards and 0.04 Å outwards; 6 Co by 0.03 Å inwards on average.", "A learned potential (PET-OMat) gave DFT its first guess, and found no other low minimum by pushing the atoms around this vacancy."]}, "run_times": {"this_property": ["The learned potential PET-OMat, relaxations of a supercell with a vacancy (95 atoms, 1 defect position): 43 s on 16 vCPUs (AMD EPYC).", "r²SCAN relaxation in a fixed cell, 2 runs (18 k-points, spin-polarised): 4.1 min (96 atoms, 4 steps) and 4.9 min (95 atoms, 5 steps) on 16 vCPUs (AMD EPYC).", "r²SCAN single point (16 atoms, 1,050 k-points, spin-polarised): 9 s on one H100 GPU.", "r²SCAN single point (16 atoms, 108 k-points, spin-polarised): 19 s on 4 vCPUs (AMD EPYC 9R45).", "r²SCAN single point (95 atoms, 18 k-points, spin-polarised): 3.2 min on 16 vCPUs (AMD EPYC).", "r²SCAN single point (95 atoms, 175 k-points, spin-polarised): 12 min on 32 vCPUs (AMD EPYC).", "Together these used 9.7 vCPU-hours and 9 s of an H100.", "Its runs, timed or not, include those on the perfect crystal, but not any shared ones behind its element's energy."]}}